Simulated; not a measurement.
{"formula": "Fr3Rh2H9", "space_group": "P6_3/mmc", "property": "electric field gradients and quadrupole couplings", "method": {"name": "r²SCAN", "program": "dft", "known_error": "In our tests on 74 crystals, 83 quadrupole couplings of various elements lay typically 10% from the measured ones, and within 25% four times in five, though small ones can be far off."}, "notes": ["The gradients are for atoms at rest. Vzz is the tensor's principal value of largest size. A coupling is the size of eQVzz/h, for the isotope's tabulated quadrupole moment Q (Stone, IAEA, INDC(NDS)-0833, 2021). A site's number counts its element's sites in the structure's order.", "We haven't compared a gradient at Fr1 and Fr2 with measurement, so the known error doesn't cover it.", "Our tests had no ²H.", "The values leave out spin–orbit coupling.", "The remaining notes are on the crystal's structure and ground state.", "Nearly all the compounds of Fr from which the hull is built are copies of like elements' compounds, so a missing competing phase is likelier than usual.", "The gap in r²SCAN is typically 20 to 30% too narrow, by our tests."], "structure": {"cell": {"a": 6.414, "c": 15.536}, "sites": [["Fr", "2b", 0, 0, 0.25], ["Fr", "4f", "1/3", "2/3", 0.0904], ["Rh", "4f", "1/3", "2/3", 0.6687], ["H", "6h", 0.5455, 0.091, 0.25], ["H", "12k", 0.2248, 0.4496, 0.6019]], "relaxed_in": "r²SCAN", "starting_structure": "a guess, made by putting other elements into another crystal's structure, with its cell estimated from like compounds, by learned potentials and a fit to DFT's volumes"}, "values": {"sites": {"Fr1": {"Vzz_1e21_V_per_m2": 29.2, "asymmetry": 0.0}, "Fr2": {"Vzz_1e21_V_per_m2": 0.41, "asymmetry": 0.0}, "Rh": {"Vzz_1e21_V_per_m2": -5.81, "asymmetry": 0.0}, "H1": {"Vzz_1e21_V_per_m2": -0.53, "asymmetry": 0.29, "Vzz_axis": "at right angles to c", "isotope": "2H", "quadrupole_coupling_size_MHz": 0.037, "highest_NQR_line_MHz": 0.03}, "H2": {"Vzz_1e21_V_per_m2": 1.33, "asymmetry": 0.01, "Vzz_axis": "towards a neighbouring Rh", "isotope": "2H", "quadrupole_coupling_size_MHz": 0.092, "highest_NQR_line_MHz": 0.069}}}, "ground_state": {"method": "r²SCAN", "program": "dft", "energy_above_hull_meV_per_atom": 0, "magnetic_order": "none"}, "run_times": {"this_property": ["r²SCAN single point with electric field gradients (28 atoms, 108 k-points): 49 s on 4 vCPUs (Intel Xeon)."]}}